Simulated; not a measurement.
{"formula": "MoS2", "space_group": "P6_3/mmc", "property": "point defect", "of": {"defect": "Ta on Mo's site"}, "method": {"name": "r²SCAN+rVV10 supercell at one k-point, searched from several starting structures in PBEsol, corrected for its size, and set against HSE06's band edges", "program": "VASP 6.6.1, with our DFT code for the band edges and the permittivity, and pydefect 0.10.1 for the correction", "known_error": "Twenty-four acceptors' levels were 0.26 eV from measured ones on average, and mostly too deep; formation energies were 0.5 eV off for Schottky and Frenkel pairs, nearly all in halides, and a like calculation of neutral oxygen vacancies was 0.8 eV off."}, "notes": ["Charges from +1 to −1 were calculated, in a supercell of 54 atoms whose images lie 9.5 Å apart. There, at one mean-value k-point, away from Γ, VASP relaxed ten defect structures with PBEsol, and then, with r²SCAN+rVV10, the best at each charge that the defect held. A relaxation stops, often at its first step in the second functional, once it is predicted to gain under 4 meV more in the first or 8 meV in the second, and that gain is counted. One that runs out of steps may have up to 50 meV left. The size correction (after Kumagai and Oba) uses a static permittivity of 4.2 to 13.5 by axis.", "Spin–orbit coupling is left out, though it is strong in the 5d shell of Ta, so any level or spin that involves that shell is less sure.", "The remaining notes are on the crystal's structure and ground state.", "A crystal with this formula and space group has been made, but this one began from another, predicted structure, and needn't have the same arrangement of atoms.", "The gap in r²SCAN+rVV10 is typically 20 to 30% too narrow, by our tests."], "caution": "Some of these results are doubtful; see the notes after them.", "values": {"host_band_gap_eV": 1.75, "stable_charges": [0, -1], "further_charges_may_be_stable": true, "transition_levels": [{"charges": "0/-1", "above_valence_band_eV": 0.46, "below_conduction_band_eV": 1.29}], "formation_energy_with_fermi_level_at_valence_band_top_eV": {"+1": 0.63, "0": 0.28, "-1": 0.74}, "formation_energy_with_fermi_level_in_mid_gap_eV": -0.13, "growth_for_these_energies": {"favours_the_defect": "most", "chemical_potentials_from_elements_at_0_K_eV": {"Ta": -3.16, "Mo": -2.44}, "in_equilibrium_with": ["solid TaS₂ from the Materials Project"]}, "unpaired_electrons": {"0": 1, "-1": 0}, "capture_of_a_carrier": {"charge_before": 0, "captures": "electron", "zero_phonon_line_eV": 1.29, "relaxation_energy_eV": 0.02, "mean_phonon_energy_meV": null, "huang_rhys_factor": null, "classical_barrier_to_nonradiative_capture_eV": null, "emission_peak_if_radiative_eV": 1.27, "emission_width_at_300_K_eV": 0.07}}, "structure": {"cell": {"a": 3.171, "c": 13.567}, "sites": [["Mo", "2c", "1/3", "2/3", 0.25], ["S", "4e", 0, 0, 0.1353]], "relaxed_in": "r²SCAN+rVV10", "starting_structure": "a calculated one from the Alexandria database"}, "ground_state": {"method": "r²SCAN+rVV10", "program": "our DFT code", "energy_above_hull_meV_per_atom": 24, "magnetic_order": "none"}, "notes_on_the_results": {"notes": ["The perfect crystal gains by a distortion that a defect or a carrier set off in another calculation, so it is probably unstable at 0 K, and these numbers are for the undistorted form.", "Aligned by the mean electrostatic potential, HSE06's valence-band top lies 0.28 eV below r²SCAN+rVV10's, and its conduction-band bottom 0.12 eV above r²SCAN+rVV10's, whose gap is 1.34 eV with the supercell's settings. Unless it is said below, a deep level stays put while those edges move, so its depth changes by that edge's shift.", "No positive state was found to be stable in the gap (though the crossing (+1/0) lies only 0.35 eV inside the valence band).", "At a charge of 0, with one unpaired electron and 74% of the atoms' spin on seven Mo and one Ta, it has 6 S at 2.44 Å, where Mo had 6 S at 2.40 Å. At a charge of −1, it has 6 S at 2.44 Å, where Mo had 6 S at 2.40 Å.", "Lower forms of this crystal don't count as competing phases. So where a listed phase is only such a form with defects in it, as judged by its atoms' distances to their neighbours, its energy is raised by this crystal's height above that form.", "At a charge of 0 the defect can capture an electron from the conduction-band bottom, which frees 1.29 eV. The atoms then move, by 0.9 amu^½ Å in mass-weighted distance, and give 0.02 eV to phonons, so the emission peaks at 1.27 eV. They relax too little within the cell for the phonons' energy to be told from noise, but by a classical estimate the band is 0.07 eV wide at half its height at 300 K. As it came, that energy is 51 meV, for a Huang–Rhys factor of 0.3, which is only for information. The two states' parabolas cross 26.4 eV up, which is the classical barrier to capture without light. Any error in HSE06's gap passes into these energies. This isn't the light of a transition within Ta's own d or f shells, which wasn't calculated. With so little relaxation the barrier can't be told from noise either. In our tests in GaN, this method's emission peaks were 0.15 to 0.9 eV too low.", "Where Ta has a partly filled d or f shell, its levels are less sure, since r²SCAN misplaces such a shell. At a charge of +1 the defect misses being stable only because an empty level with a wide orbital is taken to move with the valence-band top. If that level is really the defect's own, the defect may turn positive in the gap after all.", "With the Fermi level less than 1.00 eV below the conduction-band bottom its energy is below zero, so it would form until it had pushed the Fermi level back.", "At a charge of +1, where it isn't stable, the last carriers may be the band's own, which only so small a cell holds near the defect. Each charge's spin was chosen at a k-point that splits degenerate levels, and in PBEsol unless another came close there, so a higher one may be the true one. Only the nearest neighbours are listed, so longer bonds may be left out.", "The remaining notes are on the crystal's structure and ground state.", "The crystal lies 24 meV per atom above another structure of this formula, a measured one (COD 1531960) in space group P6_3/mmc too but with its atoms arranged differently."]}, "run_times": {"this_property": ["Our DFT code, r²SCAN single point, 2 runs (6 atoms): 5 s (98 k-points) and 6 s (432 k-points) on 4 vCPUs (AMD EPYC).", "Our DFT code, r²SCAN single point with band energies, 4 runs (6 atoms): from 4 s (98 k-points, bands at 16 k-points) to 6 s (98 k-points, bands at 67 k-points) on 4 vCPUs (AMD EPYC), summing to 20 s.", "Our DFT code, HSE06 single point with band energies (6 atoms, 162 k-points, bands at 1 k-point): 23 s on 16 vCPUs (AMD EPYC).", "Our DFT code, r²SCAN DFPT Γ-point phonons, permittivity and Born charges with their ground state (6 atoms, 162 k-points, further k-points of its own for the field's response): 35 s on 4 vCPUs (AMD EPYC).", "pydefect, finite-size charge corrections, 12 runs: 2 to 3 s each on 4 vCPUs (AMD EPYC), summing to 32 s.", "Its runs, timed or not, include those on the perfect crystal, and any on an element, but not those behind its hull of competing phases."]}}